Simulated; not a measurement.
{"formula": "BaRh2Zn3", "space_group": "P6/mmm", "property": "optical response and colour of a metal", "method": {"name": "r²SCAN", "program": "dft", "known_error": "In our tests on 21 metals, its reflectance near 633 nm missed the measured one by 4 percentage points in the median, but by 19 to 28 in copper, TiN and AuAl₂, and in an earlier test by 38 in VN."}, "notes": ["The spectrum is that of independent particles, without local fields or spin–orbit coupling. The free electrons' damping isn't calculated, but taken as 0.1 eV. The transitions between bands are smeared by 0.1 eV, and their lifetimes, which would smooth peaks and dips, are left out.", "A reflectance is a flat surface's at normal incidence, and the colour is that of its mirror reflection in daylight. They and ε are means over polarisations. The film is free-standing and has that mean ε, and the sunlight is AM1.5G. The sphere is far smaller than the wavelength, and a value for a range is a mean over photon energy. The dip is the lowest clear local minimum from 390 to 750 nm, and its place is only rough.", "The lowest plasmon is taken as the first energy at which ε₁ rises through zero with an ε₂ under 2, or under 5 if that zero is sharp. The strongest peak of energy loss can lie far higher. Over 8 eV ε₁ often grazes zero, so the plasmon can be many eV wide, and another zero could have counted. Its energy hasn't been tested against measurement."], "caution": "The crystal's structure or ground state is in some doubt; see the notes after the results.", "values": {"unscreened_plasma_energy_of_free_electrons_eV": 3.13, "least_unscreened_plasma_energy_over_polarisations_eV": 2.85, "polarisation_of_plasmon_and_onset": "along c", "lowest_plasmon_eV": 9.95, "interband_onset_eV": null, "reflectance_percent": {"450 nm": 49, "550 nm": 45, "633 nm": 49, "650 nm": 49}, "permittivity_at_633_nm": {"ε1": -0.87, "ε2": 14}, "dip_in_reflectance": {"wavelength_nm": 520, "reflectance_percent": 42}, "interband_ε2": {"0.5 eV": 47, "0.75 eV": 35, "1 eV": 28, "1.25 eV": 27, "1.5 eV": 18, "2 eV": 14, "3 eV": 12, "5 eV": 5.8}, "plasmonic_quality_−ε1/ε2_at_633_nm": 0.06, "colour_CIELAB": {"L*": 73, "a*": 6, "b*": -3, "C*": 6}, "sunlight_absorbed_by_an_opaque_piece_percent": 47, "daylight_through_a_10_nm_film_percent": 34, "width_of_hyperbolic_range_eV": 0.0, "absorption_of_a_small_sphere_in_water_um2_per_um3": {"400 to 700 nm": 17, "700 to 1350 nm": 6.8}, "mean_interband_ε2_from_800_to_2500_nm": 30}, "structure": {"cell": {"a": 5.842, "c": 3.83}, "sites": [["Ba", "1a", 0, 0, 0], ["Rh", "2c", "1/3", "2/3", 0], ["Zn", "3g", 0.5, 0, 0.5]], "relaxed_in": "r²SCAN", "starting_structure": "a calculated one from the Open Quantum Materials Database"}, "ground_state": {"method": "r²SCAN", "program": "dft", "energy_above_hull_meV_per_atom": 40, "magnetic_order": "none"}, "notes_on_the_results": {"notes": ["The free electrons' plasma energy is 3.13 eV (2.8 across c and 3.6 along c). The plasmon is given for light polarised along c, where the crystal conducts best. That polarisation's ε₁ first rises through zero at 5.55 eV, but with an ε₂ of 2.8 that is too damped to count as a plasmon. With such a loss a zero counts only if its width is under a fifth of its energy, and this one's width is 1.82 eV. The lowest zero that is sharp, or has little loss, is the plasmon at 9.95 eV.", "Up to 8 eV, the mean ε₂ of the transitions between bands has a local peak of 5.4 at 6.9 eV. For light polarised along c, the ε₂ of the transitions between bands is already over 1 at 0.3 eV, the lowest energy that is looked at, so no onset is given. A clear window, in which it stays under 1 just above the plasmon, is looked for only where the plasmon lies under 5 eV.", "At 633 nm, by axis, ε is 3.5 + 12i across c and −9.7 + 20i along c. Depending on the polarisation, it reflects 41% across c and 65% along c, a contrast of 24 points.", "Between 0.5 and 5 eV, a small sphere of it in water absorbs with its most prominent peak at 4.36 eV, where its cross-section for each volume is 79 μm² per μm³ and ε is −2.5 + 3.3i for the polarisation that absorbs most. The sphere's plasmon needs ε₁ near −3.5 and a small ε₂.", "From 1.60 eV to 3.86 eV, ε₁ is negative for one polarisation and positive for another, and that is the widest of several such stretches. But to count as hyperbolic it has to be larger in size than ε₂ in both, and no such range is 0.05 eV wide. Within that stretch it comes nearest at 2.63 eV, where ε is 4.3 + 12i across c and −6.8 + 19i along c.", "The remaining notes are on the crystal's structure and ground state.", "The crystal lies 40 meV per atom above another structure of this formula, one from OQMD in space group Cmcm."]}, "run_times": {"this_property": ["r²SCAN single point with independent-particle optics (6 atoms, 704 k-points, 90 bands, k·p interpolation between the k-points): 61 s on 4 vCPUs (Intel Xeon)."]}}